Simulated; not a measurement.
{"formula": "Cs2NaCoCl6", "space_group": "Immm", "property": "barrier to an ion's migration", "of": {"ion": "Na", "charge": 1, "mechanism": "interstitial", "path": "the easiest that leads in all three directions"}, "method": {"name": "r²SCAN+U+rVV10 (U = 2.3 eV on Co) in a supercell, on paths from nudged elastic bands in the learned potential PET-OMat", "program": "The DFT code, with UPET 0.3.1 and ASE 3.30 for the paths", "known_error": "For insulators' own interstitials we have compared only four barriers with measurements, and plain r²SCAN was 0.2 to 0.4 eV too low for F in three fluorites, and 0.06 for Ag in AgBr; none of those tests was on a magnet."}, "notes": ["The barrier is the least energy, above the lowest form of one isolated interstitial, at which the hops that were found join into one network in three directions. The energy to make the interstitial, its binding to other defects, and zero-point motion are left out.", "The supercell has 80 atoms and repeats every 14.4 Å, with the crystal's lattice held. The interstitial is made by adding Na⁺, against a uniform background charge, so no polaron goes with it.", "The potential's own figures, the hops' lengths and the size corrections come from structures that the learned potential PET-OMat relaxed and DFT didn't. The potential was trained on PBE, and has no notion of charge.", "Each energy has its own size correction, for the strain between the defect and its periodic copies, which the potential finds in a cell of 320 atoms.", "The search follows a limited number of forms and hops, and can miss a lower path.", "Fixed settings of the search for hops, unless a run says otherwise: BFGS relaxes the defect's forms to 0.015 eV/Å or for 150 steps, whichever comes first. Each hop is first relaxed halfway along, in up to 5 of the roomiest ways past the atoms in between. Only hops that may bear on a barrier, and a few more, get a band, by one of those ways. Another way gets one only if its middle lies below that band's top, so a lower way can be missed. A band starts with 5 to 9 images between its ends, and has springs of 1 eV/Å² and the improved tangent. FIRE moves it to 0.3 eV/Å or for 25 steps, and then, with its top image climbing and looser limits for the others, to 0.04 eV/Å or for 80 steps. A band that passes a resting place is split there. A top image that hasn't settled is then moved on its own, by BFGS. A hop is given up if its ends relax to other places, if over 0.12 eV/Å is left on its top image, or if an atom jumps over 2.2 Å between images. In a larger cell BFGS relaxes each form and saddle to 0.01 eV/Å or for 110 steps, with a saddle kept from moving along its unstable mode, or along its band if none is found. It counts as lost there if its fastest atom's distance to one of its 4 nearest neighbours changes by over 0.3 Å. Any band still running 120 minutes into the search is stopped, and so is any relaxation at 180 minutes.", "Fixed settings of the denser bands in PET-OMat: up to 12 hops that still have no saddle, and may decide the easiest path or the barrier that was asked for, get such bands from two starts, and keep the lower. Those have 7 to 35 images between their ends, whatever number the run has set, and springs of 5 eV/Å². FIRE moves them whole for up to 250 steps, and only then do their top images climb, by BFGS. They are given up 220 minutes into the search, and in this potential the search's other two limits on time are 180 minutes longer than usual.", "Fixed settings of DFT's correction of a hop: it takes up to 10 quasi-Newton steps, which start from the potential's force constants and move no atom over 0.2 Å. They end once the next is predicted to change the energy by under 0.02 eV, or 0.06 after the last that is allowed, and that change is added. A saddle whose first forces reach 0.15 eV/Å (rms) is also tested by a step off it, if any step is left.", "The remaining notes are on the crystal's structure and ground state.", "In our tests on five chlorides and bromides, the gap in r²SCAN with a U was up to 1.5 eV too narrow.", "r²SCAN+U+rVV10 can choose the wrong magnetic order, or give one to a crystal that really has none.", "With a U, an order of the d orbitals can distort a crystal far more than it really does."], "caution": "Some of these results are doubtful; see the notes after them.", "structure": {"cell": {"a": 7.197, "b": 7.238, "c": 10.266}, "sites": [["Cs", "4i", 0, 0, 0.2503], ["Na", "2b", 0, 0.5, 0.5], ["Co", "2d", 0.5, 0, 0.5], ["Cl", "4j", 0.5, 0, 0.2659], ["Cl", "8n", 0.2311, 0.2677, 0]], "relaxed_in": "r²SCAN+U+rVV10 (U = 2.3 eV on Co)", "starting_structure": "a calculated one from the Alexandria database"}, "values": {"barrier_in_all_three_directions_eV": 0.47, "hops_calculated_in_DFT": [{"between": "form C and form B", "length_Å": 3.61, "direction": "along ⟨1 −1 1⟩", "saddle_above_the_lowest_form_eV": 0.45}, {"between": "form C and form A", "length_Å": 3.61, "direction": "along ⟨1 −1 1⟩", "saddle_above_the_lowest_form_eV": 0.45}, {"between": "form D and form A", "length_Å": 3.6, "direction": "along ⟨111⟩", "saddle_above_the_lowest_form_eV": 0.47}, {"between": "form D and form C", "length_Å": 3.6, "direction": "along a", "saddle_above_the_lowest_form_eV": 0.48}, {"between": "form D and form B", "length_Å": 3.61, "direction": "along ⟨111⟩", "saddle_above_the_lowest_form_eV": 0.48}], "energy_above_the_lowest_form_eV": {"form D": 0.0, "form C": 0.01, "form B": 0.03, "form A": 0.07}, "neighbours_of_the_moving_ion": {"at_the_limiting_saddle": "3 Cl at 2.41 to 2.73 Å and 1 Cs at 2.76 Å", "nearest_other_atom_there": "Cl at 2.97 Å", "nearest_Cl_there_had_they_not_moved": "1.81 to 2.92 Å"}, "size_correction_in_the_barrier_eV": -0.1, "by_the_learned_potential_alone": {"barrier_in_all_three_directions_eV": 0.44, "energies_along_the_limiting_hop_without_size_correction_eV": [0.02, 0.1, 0.32, 0.49, 0.54, 0.47, 0.28, 0.08, 0.0], "limiting_hop_bows_by_Å": 0.5}}, "ground_state": {"method": "r²SCAN+U+rVV10", "program": "dft", "energy_above_hull_meV_per_atom": 31, "magnetic_order": "antiferromagnetic"}, "notes_on_the_results": {"notes": ["As the potential relaxes it, without DFT, the interstitial can rest in several forms. Form A is at (0.00, 0.00, 0.50), with 4 Cl at 2.59 Å and 2 Cs at 3.13 Å. Form B, which is 0.01 eV higher, is at (0.00, 0.00, 0.00), with 4 Cl at 2.59 Å and 2 Cs at 3.12 Å. Form C, which is 0.01 eV higher, is at (0.25, 0.75, 0.25), with 4 Cl at 2.59 Å and 2 Cs at 3.11 Å. Form D, which is 0.01 eV higher, is at (0.25, 0.25, 0.25), with 4 Cl at 2.59 Å and 2 Cs at 3.11 Å.", "The supercell's net moment is 0.0 μB with the interstitial at rest, and 0.0 at the saddle. Each was started from one pattern of spins, and other states of the spins or orbitals, which weren't searched, could shift the barrier.", "On the potential's interstitial and saddle, r²SCAN+U+rVV10 found forces of 0.09 eV/Å (rms). Relaxing them in r²SCAN+U+rVV10 moved atoms by up to 0.16 Å. That took 1 step for the interstitial and 2 steps for the saddle.", "Of 31 candidate hops, the potential has a finished band for 11. The search dropped 9 of the 31 beforehand, for lying over about 5 eV halfway or for sliding to another resting place. With no correction for the cell's size, it has the limiting hop's top at 0.54 eV. The lowest hops that this calculation left to the potential are one from form D to form C, of 3.62 Å along b, with its top at 0.60 eV; one from form C to form A, in which 2 atoms move together, by 3.61 and 3.61 Å, at 0.74 eV; one from form D to form A, in which 2 atoms move together, by 3.62 and 3.61 Å, at 0.74 eV. Those with no finished band include one from form D to form C, in which 2 atoms move, by 3.62 and 3.61 Å, whose roughly relaxed middle lies at 0.80 eV.", "The easiest path, which crosses the crystal in the (110) plane, takes 0.45 eV, by a calculation that rests partly on structures which only the potential relaxed.", "To the potential this lattice is squeezed, with a mean pressure of 0.7 GPa, which can shift its own values. PET-OMat takes no spins as input, and learned mostly from parallel ones.", "In the supercell the potential has 0.54 eV for the saddle that limits its own easiest path, and on the same structures, with no atom moved, a second potential, MACE-MPA-0, has 0.41 eV.", "The remaining notes are on the crystal's structure and ground state.", "The crystal's structure is within 0.1 Å of space group Fm-3m.", "The crystal's relaxation began in space group Fm-3m with 10 atoms in the primitive cell, and didn't keep that symmetry."]}, "run_times": {"this_property": ["The learned potential PET-OMat, relaxations and nudged elastic bands for an interstitial's hops, then single points of the smaller cell in MACE-MPA-0 (81 atoms, at least 11 paths, minima and saddles relaxed again with 321 atoms): 7.0 min on 16 vCPUs (AMD EPYC).", "The learned potential PET-OMat, finite-difference Hessian to precondition DFT's steps, 9 runs (81 atoms): 47 to 95 s each on 4 vCPUs (AMD EPYC), summing to 11 min.", "r²SCAN+U+rVV10 single point, 21 runs (81 atoms, 1 k-point, spin-polarised, charged cell): 28 s to 6.3 min each on 16 vCPUs, summing to 55 min.", "Together these used 17 vCPU-hours."]}}